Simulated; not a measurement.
{"formula": "Ti4CrCo10Ge5", "space_group": "R-3m", "property": "relaxed structure and formation energy", "method": {"name": "r²SCAN", "program": "dft", "known_error": "On magnetic metals in our tests, it missed measured formation enthalpies by 0.08 eV per atom and volumes by 2% on average. Its competing phases and elements may have used any of our builds. Put on one zero, their energies agreed within 0.13 meV per atom in nine of ten, but about one magnetic run in fifty ended in another state."}, "notes": ["A learned potential took the relaxation's first steps, and DFT finished it. No distortion of lower symmetry was looked for, except any that an order of spins or orbitals brings, so the crystal may be unstable against one.", "The hull is built from a list of measured and predicted phases of these elements, in the same method. Most of those were relaxed by a learned potential and then loosely by DFT, which in a few left the potential's cell as it was.", "In our tests the cohesive energies of 22 transition metals missed by 0.4 eV per atom on average, and a compound carries its elements' errors in proportion.", "The states at the Fermi level are averaged over about 0.1 eV.", "A label such as Ti1 counts that element's sites, in the structure's order.", "Our list of phases has no other structure of this formula, so none was compared.", "r²SCAN puts the magnetic metals Cr, Fe and Co too low in energy beside many of their compounds, so one that has been made can seem unstable, most of all where that element is among its competing phases. In our tests, the formation energies of CoSb, Co₂P, Zr₂Co, HfCo₂, FeGe, FeSi and Cr₃Si lay about 0.1 to 0.2 eV per atom above measured ones, but those of Pt's alloys with Cr or Fe (CrPt₃, FePt, FePt₃ and Fe₃Pt) lay about as far below.", "r²SCAN can give a metal moments that are too large, or that the real one lacks, and can choose the wrong order."], "values": {"formation_energy_eV_per_atom": -0.422, "energy_above_hull_meV_per_atom": 0, "cohesive_energy_eV_per_atom": 4.87, "band_gap_eV": 0.0, "states_at_fermi_level_per_eV_per_atom": 0.25, "unenhanced_sommerfeld_coefficient_mJ_per_K2_per_mol_of_atoms": 0.59, "density_g_per_cm3": 8.22, "volume_Å3_per_atom": 12.08, "magnetic_order": "ferromagnetic", "kind_of_order_is_decided_in_this_method": true, "net_moment_μB_per_formula_unit": 12.0, "dimensions_of_bonding": 3, "is_polar": false, "nearest_neighbours_Å": {"Co–Ge": 2.46, "Ti–Co": 2.46, "Cr–Co": 2.49}, "neighbours": {"Ti1 and Ti2": "8 Co at 2.46 to 2.53 Å and 6 Ge at 2.90 Å", "Cr": "8 Co (2 at 2.49 and 6 at 2.51 Å) and 6 Ge at 2.86 Å", "Co1": "4 Ge (1 at 2.49 and 3 at 2.52 Å), 1 Cr at 2.49 Å, 3 Ti at 2.50 Å and 6 Co (3 at 2.88 and 3 at 2.89 Å)", "Co2, Co3 and Co5": "4 Ge at 2.50 to 2.53 Å, 4 Ti at 2.50 to 2.53 Å and 6 Co at 2.89 to 2.90 Å", "Co4": "4 Ge (1 at 2.46 and 3 at 2.49 Å), 1 Ti at 2.46 Å, 3 Cr at 2.51 Å and 6 Co (3 at 2.88 and 3 at 2.90 Å)", "Ge1 and Ge2": "8 Co at 2.49 to 2.52 Å and 6 Ti at 2.90 Å", "Ge3": "8 Co at 2.46 to 2.53 Å, 3 Cr at 2.86 Å and 3 Ti at 2.90 Å"}, "lowest_mixture_of_other_formulas": [{"formula": "Co2TiGe", "space_group": "Fm-3m", "share_of_atoms": 0.8, "formation_energy_eV_per_atom": -0.504, "structure_is_from": "the Materials Project"}, {"formula": "Co2CrGe", "space_group": "Fm-3m", "share_of_atoms": 0.2, "formation_energy_eV_per_atom": -0.097, "structure_is_from": "the Materials Project"}], "energy_above_that_mixture_meV_per_atom": 0}, "structure": {"cell": {"a": 4.089, "c": 50.053}, "sites": [["Ti", "6c", 0, 0, 0.2002], ["Ti", "6c", 0, 0, 0.3993], ["Cr", "3a", 0, 0, 0], ["Co", "6c", 0, 0, 0.0498], ["Co", "6c", 0, 0, 0.1499], ["Co", "6c", 0, 0, 0.2504], ["Co", "6c", 0, 0, 0.3501], ["Co", "6c", 0, 0, 0.4498], ["Ge", "3b", 0, 0, 0.5], ["Ge", "6c", 0, 0, 0.0995], ["Ge", "6c", 0, 0, 0.301]], "relaxed_in": "r²SCAN", "before_relaxation": {"source": "a guess, made by putting other elements into another crystal's structure, and relaxing or resizing it with learned potentials", "space_group": "R-3m", "cell": {"a": 4.091, "c": 50.092}, "sites": [["Ti", "6c", 0, 0, 0.2002], ["Ti", "6c", 0, 0, 0.3995], ["Cr", "3a", 0, 0, 0], ["Co", "6c", 0, 0, 0.0495], ["Co", "6c", 0, 0, 0.1499], ["Co", "6c", 0, 0, 0.2506], ["Co", "6c", 0, 0, 0.3499], ["Co", "6c", 0, 0, 0.4497], ["Ge", "3b", 0, 0, 0.5], ["Ge", "6c", 0, 0, 0.0994], ["Ge", "6c", 0, 0, 0.301]]}}, "notes_on_the_results": {"notes": ["The formation energy is relative to ω-Ti (lower in r²SCAN than its usual form), antiferromagnetic bcc Cr, ferromagnetic fcc Co (lower in r²SCAN than its usual form) and diamond Ge.", "The relaxed crystal is itself among the listed phases, one built by analogy with a form of CrMn₄Co₁₀Ge₅."]}, "run_times": {"relaxation_and_ground_state": ["The learned potential PET-OMat, first guess at the structure, which DFT may not use (20 atoms): 8 s on 4 vCPUs (AMD EPYC).", "r²SCAN single point, 2 runs (20 atoms): 19 s (200 k-points, light settings) and 21 s (49 k-points, spin-polarised) on 4 vCPUs (AMD EPYC).", "r²SCAN single point, 50 runs (spin-polarised): from 10 s (20 atoms, 200 k-points, light settings) to 3.1 min (40 atoms, 100 k-points, light settings) on 16 vCPUs, summing to 31 min.", "r²SCAN relaxation, 3 runs (spin-polarised, 5 steps): from 28 s (20 atoms, 196 k-points) to 1.8 min (40 atoms, 96 k-points) on 16 vCPUs, summing to 3.6 min.", "r²SCAN single point, with its SCF unconverged (40 atoms, 100 k-points, spin-polarised, light settings): 4.8 min on 16 vCPUs (AMD EPYC).", "r²SCAN single point (40 atoms, 100 k-points, spin-polarised, light settings): 5.7 min on 32 vCPUs (Intel Xeon).", "r²SCAN single point with band energies, 2 runs (20 atoms, 1,024 k-points, spin-polarised): 56 s (bands at 111 k-points) and 56 s (bands at 8 k-points) on 16 vCPUs (AMD EPYC).", "Together these used 14 vCPU-hours."]}}